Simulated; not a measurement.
{"formula": "CuI", "space_group": "P6_3mc", "property": "refractive index and optical absorption", "method": {"name": "r²SCAN+rVV10 by independent particles, moved to HSE06's gap, without excitons, local fields, phonons or spin–orbit coupling", "program": "dft", "known_error": "In our tests on 54 crystals with direct gaps over 1.2 eV, it missed the refractive index measured below the gap by 3% on average, while Abbe numbers were about a quarter too high, and absorption near the edge was often only half the measured."}, "notes": ["The onsets share the error of HSE06's gap. In our tests on 80 compounds of Cu or Ag, HSE06 missed the measured gap by 0.35 eV on average, and was usually too narrow.", "The remaining notes are on the crystal's structure and ground state.", "r²SCAN binds monovalent Cu in halides too weakly against divalent Cu and the metal, by 0.3 to 0.5 eV for each Cu atom in our tests against measurement. So it makes the real CuCl, CuBr and CuI unstable, and halides with less Cu too stable.", "r²SCAN+rVV10 puts Cu's and Ag's filled d levels too high, so such a compound's gap is typically 1 to 2 eV too narrow, and can close.", "With spin–orbit coupling a gap in r²SCAN+rVV10 is usually too narrow, so it needn't be nearer the real one than the gap without."], "caution": "Some of these results are doubtful; see the notes after them.", "values": {"refractive_index_at_long_wavelengths": 2.3, "electronic_permittivity": 5.28, "refractive_index_at_589_nm": 2.41, "refractive_index_at_589_nm_by_polarisation": {"across c": 2.4, "along c": 2.43}, "birefringence_at_long_wavelengths": 0.022, "birefringence_at_589_nm": 0.027, "abbe_number": 14, "onset_of_direct_absorption_at_1_per_μm_eV": 2.81, "onset_above_band_gap_eV": 0.05, "onset_of_direct_absorption_at_10_per_μm_eV": 4.27, "direct_absorption_at_589_nm_per_μm": 0, "efficiency_of_an_ideal_solar_cell_0.5_μm_thick_by_direct_absorption_percent": 6.8}, "measured": ["Measured on CuI (F-43m): electronic permittivity 5.5 (optical dielectric constant).", "Measured on CuI (F-43m): electronic permittivity 4.84.", "Measured on CuI (marshite, F-43m): refractive index 2.346 (at 589 nm, natural crystal).", "Measured on CuI (F-43m): refractive index 2.346 (at 589.3 nm).", "Measured on CuI (F-43m): refractive index 2.378 (at 532 nm).", "Measured on CuI (marshite, F-43m): refractive index 2.385 (at 535 nm, natural crystal, Tl line).", "Measured on CuI (F-43m): refractive index 2.346 (at 589 nm, 298 K).", "Measured on CuI (phase not stated): refractive index 2.346 (at 589 nm, cubic form).", "Measured on CuI (F-43m): refractive index 2.321 (at 632.8 nm)."], "structure": {"cell": {"a": 4.212, "c": 6.958}, "sites": [["Cu", "2b", "1/3", "2/3", 0], ["I", "2b", "1/3", "2/3", 0.3711]], "relaxed_in": "r²SCAN+rVV10", "starting_structure": "a calculated one from the Materials Project"}, "ground_state": {"method": "r²SCAN+rVV10", "program": "dft", "energy_above_hull_meV_per_atom": 28, "magnetic_order": "none"}, "notes_on_the_results": {"notes": ["Every transition is moved up by 1.03 eV, which makes the least direct gap 2.75 eV, as in HSE06. That is also its band gap.", "The transition across r²SCAN+rVV10's least direct gap, at Γ, is allowed: its Kane energy 2|p|²/m is 3.15 eV, as a mean over polarisations (4.7 across c and 0.00 along c). That is summed over the 2 transitions within about 0.03 eV of the lowest. Another strong transition lies only 0.09 eV higher, and isn't counted.", "The polarisations' onsets lie close together: their spread, from where one reaches 1 per μm to where all do, is 0.07 eV.", "Up to 10 eV, the mean ε₂, smoothed, has peaks of 6.9 at 5.6 eV, 8.5 at 6.6 eV and 10 at 8.4 eV.", "Sunlight (AM1.5G) offers 3.5 mA/cm² above the band gap of 2.75 eV, of which a film 500 nm thick on a mirror, with no reflection at its front, absorbs 3.0. With only the radiative loss of a perfect absorber with that gap, a film's efficiency would be 6.8%.", "Spin–orbit coupling, which is left out, narrows the least direct gap by 0.23 eV, and may move the onsets by as much. The Abbe number would be lower, with the edge so near to blue light.", "The remaining notes are on the crystal's structure and ground state.", "Another structure of this formula, one from the Materials Project in space group P3m1, lies 14 meV per atom below the crystal."]}, "run_times": {"this_property": ["HSE06 single point (4 atoms, 144 k-points): 13 s on 16 vCPUs (AMD EPYC).", "r²SCAN+rVV10 single point with independent-particle optics, 2 runs (4 atoms, 196 k-points): 13 s (1 k-point for the optics, 8 empty bands) and 2.5 min (20 empty bands) on 4 vCPUs (AMD EPYC).", "Together these used 14 vCPU-minutes."]}}